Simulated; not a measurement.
{"formula": "Na2Mn2S3", "space_group": "C2/c", "property": "electronic permittivity and Born charges", "method": {"name": "HSE06 perturbation theory, with the ions held, on the structure from r²SCAN, in its magnetic order", "program": "dft", "known_error": "In our tests of HSE06 on 15 magnetic insulators, beside four in which it gave no value or didn't finish, the electronic permittivity was typically 6% from the measured one, and no crystal's mean error was much over 10%, except in two compounds of Eu, whose values were 20 and 51% too high."}, "notes": ["The indices and the reflectance, at normal incidence, hold well below the gap and above the vibrations, and the polarisability is by Clausius and Mossotti's relation. A single permittivity is a mean over directions, and the single index and the reflectance follow from the mean electronic permittivity. The principal indices are listed lowest first, and the birefringence is their spread.", "Tensors have x along a and y in the plane of a and b, and a Born tensor is that of the atom at its site's listed position, with a row for each direction of the field. An element's sites are numbered in the structure's order.", "The structure's stability wasn't tested in HSE06.", "The remaining notes are on the crystal's structure and ground state.", "A non-collinear magnetic order, of which none was calculated, may be lower.", "r²SCAN can choose the wrong magnetic order, or give one to a crystal that really has none."], "caution": "The crystal's structure or ground state is in some doubt; see the notes after the results.", "structure": {"cell": {"a": 14.79, "b": 13.172, "c": 6.804, "beta": 116.92}, "sites": [["Na", "4e", 0, 0.07, 0.25], ["Na", "4e", 0, 0.7824, 0.25], ["Na", "8f", 0.1002, 0.4144, 0.6293], ["Mn", "8f", 0.1878, 0.2386, 0.2627], ["Mn", "8f", 0.2121, 0.0758, 0.7937], ["S", "8f", 0.1129, 0.3841, 0.0494], ["S", "8f", 0.136, 0.2179, 0.5513], ["S", "8f", 0.1496, 0.0757, 0.0707]], "relaxed_in": "r²SCAN", "starting_structure": "a calculated one from the Materials Project"}, "values": {"electronic_permittivity": 4.2, "refractive_index": 2.05, "principal_refractive_indices": [1.985, 2.066, 2.093], "birefringence": 0.108, "reflectance_below_the_gap": 0.118, "electronic_polarisability_Å3_per_formula_unit": 18.2, "electronic_permittivity_tensor": [[3.98, 0, -0.11], [0, 4.38, 0], [-0.11, 0, 4.23]], "born_charges_e": [{"site": "Na1", "mean": 1.24, "tensor": [[1.49, 0, 0.24], [0, 1.06, 0], [0.15, 0, 1.15]]}, {"site": "Na2", "mean": 1.24, "tensor": [[1.44, 0, 0.15], [0, 1.04, 0], [0.14, 0, 1.24]]}, {"site": "Na3", "mean": 1.13, "tensor": [[1.16, 0, 0.08], [0.08, 1.17, -0.04], [0.13, 0.05, 1.08]]}, {"site": "Mn1", "mean": 1.59, "tensor": [[1.22, 0.01, -0.16], [0.33, 1.91, 0.01], [-0.16, 0.07, 1.63]]}, {"site": "Mn2", "mean": 1.65, "tensor": [[1.44, 0.23, -0.25], [0.34, 1.78, 0.27], [-0.24, 0.07, 1.72]]}, {"site": "S1", "mean": -1.85, "tensor": [[-1.82, -0.02, -0.37], [-0.13, -1.99, 0.15], [-0.4, 0.25, -1.74]]}, {"site": "S2", "mean": -1.78, "tensor": [[-1.85, -0.16, 0.14], [-0.35, -1.61, 0.21], [0.13, 0.24, -1.87]]}, {"site": "S3", "mean": -1.98, "tensor": [[-1.61, 0.1, 0.36], [0.03, -2.3, 0.11], [0.4, -0.02, -2.02]]}]}, "ground_state": {"method": "r²SCAN", "program": "dft", "energy_above_hull_meV_per_atom": 0, "magnetic_order": "antiferromagnetic"}, "notes_on_the_results": {"notes": ["The remaining notes are on the crystal's structure and ground state.", "Without a U, the gap in r²SCAN of a compound with moments on an open d shell can be several times too narrow."]}, "run_times": {"this_property": ["HSE06 single point (56 atoms, 4 k-points, spin-polarised): 3.2 min on 16 vCPUs (Intel Xeon).", "HSE06 DFPT permittivity and Born charges with their ground state (56 atoms, 4 k-points, further k-points of its own for the field's response, spin-polarised): 23 min on 32 vCPUs (Intel Xeon).", "Together these used 13 vCPU-hours."]}}